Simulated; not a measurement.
{"formula": "Ba2Al2O5", "space_group": "Imma", "property": "shifts of the vibrations at Γ with pressure", "method": {"name": "harmonic modes at Γ, from force constants by perturbation theory in r²SCAN, in cells with 2% less and more volume, with the shape and atoms relaxed", "program": "The DFT code, with our own scripts for the modes and their slopes", "known_error": "In our tests on 14 insulators without moments, half of 62 measured slopes, all under 10 cm⁻¹ per GPa, were met within 0.4, and nine in ten within 1.1."}, "notes": ["A Grüneisen parameter is −d ln ν/d ln V, and a slope is that times the frequency over the bulk modulus, both at zero pressure and 0 K.", "A line whose frequency is imaginary or zero is given no shift.", "In our tests, two codes' Grüneisen parameters differed by up to 0.15 for lines above 170 cm⁻¹, and mostly by up to 0.4 for those from 90 to 150, and none under 90 was compared. For a line near 90 cm⁻¹ that pressure softens fast, they were −5.9 and −4.4.", "Polar modes are taken at their transverse frequencies.", "A negative frequency is an imaginary one.", "Wavevectors q are in the reciprocal axes of the conventional cell. After ≡ comes the shortest equivalent one.", "The remaining notes are on the crystal's structure and ground state.", "The gap in r²SCAN is typically 20 to 30% too narrow, by our tests."], "caution": "Some of these results are doubtful; see the notes after them.", "values": {"highest_mode_slope_cm-1_per_GPa": null, "highest_mode_gruneisen_parameter": null, "least_gruneisen_parameter_of_modes_from_50_cm-1": null, "modes": [{"frequency_cm-1": -87, "symmetry": "B1g", "allowed_in": "Raman", "gruneisen_parameter": null, "slope_cm-1_per_GPa": null, "kinetic_energy_and_motion": "O 100%; stretches Al–O"}, {"frequency_cm-1": 79, "symmetry": "B3g", "allowed_in": "Raman", "gruneisen_parameter": null, "slope_cm-1_per_GPa": null, "kinetic_energy_and_motion": "Ba 49%, O 44%"}, {"frequency_cm-1": 108, "symmetry": "B1g", "allowed_in": "Raman", "gruneisen_parameter": null, "slope_cm-1_per_GPa": null, "kinetic_energy_and_motion": "Ba 100%"}, {"frequency_cm-1": 109, "symmetry": "Au", "allowed_in": "neither Raman nor infrared", "gruneisen_parameter": null, "slope_cm-1_per_GPa": null, "kinetic_energy_and_motion": "Ba 91%"}, {"frequency_cm-1": 109, "symmetry": "B2u", "allowed_in": "infrared", "gruneisen_parameter": null, "slope_cm-1_per_GPa": null, "kinetic_energy_and_motion": "Ba 78%"}, {"frequency_cm-1": 124, "symmetry": "B1u", "allowed_in": "infrared", "gruneisen_parameter": null, "slope_cm-1_per_GPa": null, "kinetic_energy_and_motion": "Ba 96%"}, {"frequency_cm-1": 130, "symmetry": "B2g", "allowed_in": "Raman", "gruneisen_parameter": null, "slope_cm-1_per_GPa": null, "kinetic_energy_and_motion": "Ba 99%"}, {"frequency_cm-1": 136, "symmetry": "Ag", "allowed_in": "Raman", "gruneisen_parameter": null, "slope_cm-1_per_GPa": null, "kinetic_energy_and_motion": "Ba 99%"}, {"frequency_cm-1": 138, "symmetry": "B2u", "allowed_in": "infrared", "gruneisen_parameter": null, "slope_cm-1_per_GPa": null, "kinetic_energy_and_motion": "Al 50%, O 38%; stretches Al–O"}, {"frequency_cm-1": 138, "symmetry": "B3g", "allowed_in": "Raman", "gruneisen_parameter": null, "slope_cm-1_per_GPa": null, "kinetic_energy_and_motion": "Ba 52%, O 40%"}, {"frequency_cm-1": 146, "symmetry": "B3g", "allowed_in": "Raman", "gruneisen_parameter": null, "slope_cm-1_per_GPa": null, "kinetic_energy_and_motion": "Ba 98%"}, {"frequency_cm-1": 165, "symmetry": "B3u", "allowed_in": "infrared", "gruneisen_parameter": null, "slope_cm-1_per_GPa": null, "kinetic_energy_and_motion": "O 68%, Al 21%; stretches Al–O"}, {"frequency_cm-1": 172, "symmetry": "Ag", "allowed_in": "Raman", "gruneisen_parameter": null, "slope_cm-1_per_GPa": null, "kinetic_energy_and_motion": "Ba 97%"}, {"frequency_cm-1": 173, "symmetry": "B1u", "allowed_in": "infrared", "gruneisen_parameter": null, "slope_cm-1_per_GPa": null, "kinetic_energy_and_motion": "Al 53%, O 45%; stretches Al–O"}, {"frequency_cm-1": 182, "symmetry": "B3u", "allowed_in": "infrared", "gruneisen_parameter": null, "slope_cm-1_per_GPa": null, "kinetic_energy_and_motion": "O 85%"}, {"frequency_cm-1": 207, "symmetry": "B2u", "allowed_in": "infrared", "gruneisen_parameter": null, "slope_cm-1_per_GPa": null, "kinetic_energy_and_motion": "Al 35%, O 34%, Ba 31%"}, {"frequency_cm-1": 211, "symmetry": "B3u", "allowed_in": "infrared", "gruneisen_parameter": null, "slope_cm-1_per_GPa": null, "kinetic_energy_and_motion": "Al 60%, O 23%, Ba 17%; stretches Al–O"}, {"frequency_cm-1": 211, "symmetry": "B1u", "allowed_in": "infrared", "gruneisen_parameter": null, "slope_cm-1_per_GPa": null, "kinetic_energy_and_motion": "Al 43%, O 31%, Ba 26%"}, {"frequency_cm-1": 229, "symmetry": "Au", "allowed_in": "neither Raman nor infrared", "gruneisen_parameter": null, "slope_cm-1_per_GPa": null, "kinetic_energy_and_motion": "O 90%"}, {"frequency_cm-1": 240, "symmetry": "B1u", "allowed_in": "infrared", "gruneisen_parameter": null, "slope_cm-1_per_GPa": null, "kinetic_energy_and_motion": "Al 54%, O 42%; stretches Al–O"}, {"frequency_cm-1": 256, "symmetry": "B2u", "allowed_in": "infrared", "gruneisen_parameter": null, "slope_cm-1_per_GPa": null, "kinetic_energy_and_motion": "O 77%, Al 18%"}, {"frequency_cm-1": 264, "symmetry": "B1u", "allowed_in": "infrared", "gruneisen_parameter": null, "slope_cm-1_per_GPa": null, "kinetic_energy_and_motion": "O 56%, Al 41%"}, {"frequency_cm-1": 275, "symmetry": "B3u", "allowed_in": "infrared", "gruneisen_parameter": null, "slope_cm-1_per_GPa": null, "kinetic_energy_and_motion": "O 72%, Al 26%"}, {"frequency_cm-1": 283, "symmetry": "B2g", "allowed_in": "Raman", "gruneisen_parameter": null, "slope_cm-1_per_GPa": null, "kinetic_energy_and_motion": "O 96%"}, {"frequency_cm-1": 295, "symmetry": "B1g", "allowed_in": "Raman", "gruneisen_parameter": null, "slope_cm-1_per_GPa": null, "kinetic_energy_and_motion": "O 100%"}, {"frequency_cm-1": 300, "symmetry": "Ag", "allowed_in": "Raman", "gruneisen_parameter": null, "slope_cm-1_per_GPa": null, "kinetic_energy_and_motion": "O 91%"}, {"frequency_cm-1": 314, "symmetry": "B1g", "allowed_in": "Raman", "gruneisen_parameter": null, "slope_cm-1_per_GPa": null, "kinetic_energy_and_motion": "O 100%"}, {"frequency_cm-1": 353, "symmetry": "B1u", "allowed_in": "infrared", "gruneisen_parameter": null, "slope_cm-1_per_GPa": null, "kinetic_energy_and_motion": "O 72%, Al 28%"}, {"frequency_cm-1": 354, "symmetry": "Au", "allowed_in": "neither Raman nor infrared", "gruneisen_parameter": null, "slope_cm-1_per_GPa": null, "kinetic_energy_and_motion": "O 77%, Al 21%"}, {"frequency_cm-1": 376, "symmetry": "Au", "allowed_in": "neither Raman nor infrared", "gruneisen_parameter": null, "slope_cm-1_per_GPa": null, "kinetic_energy_and_motion": "O 85%"}, {"frequency_cm-1": 383, "symmetry": "B3g", "allowed_in": "Raman", "gruneisen_parameter": null, "slope_cm-1_per_GPa": null, "kinetic_energy_and_motion": "O 65%, Al 35%"}, {"frequency_cm-1": 383, "symmetry": "B2u", "allowed_in": "infrared", "gruneisen_parameter": null, "slope_cm-1_per_GPa": null, "kinetic_energy_and_motion": "Al 72%, O 22%; stretches Al–O"}, {"frequency_cm-1": 385, "symmetry": "Ag", "allowed_in": "Raman", "gruneisen_parameter": null, "slope_cm-1_per_GPa": null, "kinetic_energy_and_motion": "O 99%"}, {"frequency_cm-1": 396, "symmetry": "B2g", "allowed_in": "Raman", "gruneisen_parameter": null, "slope_cm-1_per_GPa": null, "kinetic_energy_and_motion": "O 98%"}, {"frequency_cm-1": 397, "symmetry": "B3u", "allowed_in": "infrared", "gruneisen_parameter": null, "slope_cm-1_per_GPa": null, "kinetic_energy_and_motion": "O 67%, Al 33%"}, {"frequency_cm-1": 415, "symmetry": "B1u", "allowed_in": "infrared", "gruneisen_parameter": null, "slope_cm-1_per_GPa": null, "kinetic_energy_and_motion": "O 69%, Al 31%"}, {"frequency_cm-1": 428, "symmetry": "Au", "allowed_in": "neither Raman nor infrared", "gruneisen_parameter": null, "slope_cm-1_per_GPa": null, "kinetic_energy_and_motion": "Al 50%, O 47%"}, {"frequency_cm-1": 429, "symmetry": "B2u", "allowed_in": "infrared", "gruneisen_parameter": null, "slope_cm-1_per_GPa": null, "kinetic_energy_and_motion": "O 59%, Al 40%"}, {"frequency_cm-1": 456, "symmetry": "B3u", "allowed_in": "infrared", "gruneisen_parameter": null, "slope_cm-1_per_GPa": null, "kinetic_energy_and_motion": "O 88%"}, {"frequency_cm-1": 471, "symmetry": "B1u", "allowed_in": "infrared", "gruneisen_parameter": null, "slope_cm-1_per_GPa": null, "kinetic_energy_and_motion": "O 92%"}, {"frequency_cm-1": 487, "symmetry": "Ag", "allowed_in": "Raman", "gruneisen_parameter": null, "slope_cm-1_per_GPa": null, "kinetic_energy_and_motion": "Al 71%, O 28%"}, {"frequency_cm-1": 488, "symmetry": "B3g", "allowed_in": "Raman", "gruneisen_parameter": null, "slope_cm-1_per_GPa": null, "kinetic_energy_and_motion": "O 98%"}, {"frequency_cm-1": 496, "symmetry": "B3g", "allowed_in": "Raman", "gruneisen_parameter": null, "slope_cm-1_per_GPa": null, "kinetic_energy_and_motion": "O 93%; stretches Al–O"}, {"frequency_cm-1": 512, "symmetry": "B2u", "allowed_in": "infrared", "gruneisen_parameter": null, "slope_cm-1_per_GPa": null, "kinetic_energy_and_motion": "O 87%"}, {"frequency_cm-1": 591, "symmetry": "B2g", "allowed_in": "Raman", "gruneisen_parameter": null, "slope_cm-1_per_GPa": null, "kinetic_energy_and_motion": "Al 94%"}, {"frequency_cm-1": 647, "symmetry": "B1u", "allowed_in": "infrared", "gruneisen_parameter": null, "slope_cm-1_per_GPa": null, "kinetic_energy_and_motion": "O 83%, Al 17%; stretches Al–O"}, {"frequency_cm-1": 700, "symmetry": "Ag", "allowed_in": "Raman", "gruneisen_parameter": null, "slope_cm-1_per_GPa": null, "kinetic_energy_and_motion": "O 79%, Al 21%; stretches Al–O"}, {"frequency_cm-1": 752, "symmetry": "B3g", "allowed_in": "Raman", "gruneisen_parameter": null, "slope_cm-1_per_GPa": null, "kinetic_energy_and_motion": "O 58%, Al 42%; stretches Al–O"}, {"frequency_cm-1": 767, "symmetry": "B2u", "allowed_in": "infrared", "gruneisen_parameter": null, "slope_cm-1_per_GPa": null, "kinetic_energy_and_motion": "O 53%, Al 47%; stretches Al–O"}, {"frequency_cm-1": 889, "symmetry": "B3u", "allowed_in": "infrared", "gruneisen_parameter": null, "slope_cm-1_per_GPa": null, "kinetic_energy_and_motion": "O 77%, Al 23%; stretches Al–O"}, {"frequency_cm-1": 927, "symmetry": "B1u", "allowed_in": "infrared", "gruneisen_parameter": null, "slope_cm-1_per_GPa": null, "kinetic_energy_and_motion": "O 89%; stretches Al–O"}], "bulk_modulus_GPa": 128, "percent_change_of_axes_for_1_percent_of_volume": {"a": 0.28, "b": 0.43, "c": 0.29}}, "structure": {"cell": {"a": 5.687, "b": 14.811, "c": 5.812}, "sites": [["Ba", "8h", 0, 0.1184, 0.5072], ["Al", "4a", 0, 0, 0], ["Al", "4e", 0, 0.25, 0.0748], ["O", "4c", 0.25, 0.25, 0.25], ["O", "8g", 0.25, 0.0063, 0.25], ["O", "8h", 0, 0.1399, 0.9576]], "relaxed_in": "r²SCAN", "starting_structure": "a guess, made by putting other elements into a known structure and scaling its cell"}, "ground_state": {"method": "r²SCAN", "program": "dft", "energy_above_hull_meV_per_atom": 141, "magnetic_order": "none"}, "notes_on_the_results": {"notes": ["An imaginary frequency means that in r²SCAN the crystal would distort along that vibration. Moving the atoms along the vibration at 87i cm⁻¹ would lower the space group to C2/c.", "No shift counts as a value, since the structure is unstable as calculated.", "Its harmonic spectrum, by frozen waves, has a mode of 87i cm⁻¹ at the zone-boundary point q = (0, 0, 1) ≡ (0, 1, 0), so the crystal may distort at 0 K, and all of this is for the undistorted structure.", "The remaining notes are on the crystal's structure and ground state.", "The crystal's relaxation began in space group Ima2 with 18 atoms in the primitive cell, and ended within 0.03 Å of the higher symmetry of space group Imma."]}, "run_times": {"this_property": ["r²SCAN relaxation in a fixed cell, 8 runs (18 atoms, 147 k-points): from 8 s to 15 s (both of those: 1 step) on 16 vCPUs, summing to 92 s.", "r²SCAN DFPT Γ-point phonons with their ground state, 3 runs (18 atoms, 36 k-points): 19 to 33 s each on 16 vCPUs, summing to 73 s.", "Together these used 44 vCPU-minutes."]}}